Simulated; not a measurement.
{"formula": "BaNiO3", "space_group": "P6_3/mmc", "property": "point defect", "of": {"defect": "F on O's site"}, "method": {"name": "r²SCAN supercell at one k-point, searched from several starting structures in PBEsol, relaxed in VASP, given its energies by single points in our DFT code, corrected for its size, and set against HSE06's band edges", "program": "VASP 6.6.1 for the supercells' structures, with our DFT code for their energies, our DFT code for the band edges and the permittivity, and pydefect 0.10.1 for the correction", "known_error": "Twenty donors' levels were 0.15 eV from measured ones on average, but the seven deeper than 0.1 eV were 0.4 off and the worst 1.4; formation energies were 0.5 eV off for Schottky and Frenkel pairs, nearly all in halides, and a like calculation of neutral oxygen vacancies was 0.8 eV off. All those tests but the oxygen vacancies' had VASP's energies for the supercells, and not our DFT code's. The cells weren't relaxed again in our DFT code, which would usually change the energies only slightly. A capture's relaxation and emission peak are more sensitive to that."}, "notes": ["Charges from +1 to −1 were calculated, in a supercell of 60 atoms whose images lie 9.6 Å apart. There, at one mean-value k-point, away from Γ, VASP relaxed twelve defect structures with PBEsol, and then, with r²SCAN, the best at each charge that the defect held. A relaxation stops, often at its first step in the second functional, once it is predicted to gain under 4 meV more in the first or 8 meV in the second, and that gain is counted. One that runs out of steps may have up to 50 meV left. The size correction (after Kumagai and Oba) uses a static permittivity of 12 to 103 by axis.", "The remaining notes are on the crystal's structure and ground state.", "The gap in r²SCAN is typically 20 to 30% too narrow, by our tests."], "caution": "Some of these results are doubtful; see the notes after them.", "values": {"host_band_gap_eV": 3.25, "stable_charges": [1, 0], "further_charges_may_be_stable": true, "transition_levels": [{"charges": "+1/0", "above_valence_band_eV": 1.84, "below_conduction_band_eV": 1.41}], "formation_energy_with_fermi_level_at_valence_band_top_eV": {"+1": -0.88, "0": 0.96}, "formation_energy_with_fermi_level_in_mid_gap_eV": 0.75, "growth_for_these_energies": {"favours_the_defect": "most", "chemical_potentials_from_elements_at_0_K_eV": {"F": -3.65, "O": -1.1}, "in_equilibrium_with": ["solid BaF₂ from the Materials Project", "solid NiO from the Materials Project"]}, "unpaired_electrons": {"+1": 0, "0": 1}, "capture_of_a_carrier": {"charge_before": 0, "captures": "hole", "zero_phonon_line_eV": 1.84, "relaxation_energy_eV": null, "mean_phonon_energy_meV": null, "huang_rhys_factor": null, "classical_barrier_to_nonradiative_capture_eV": null, "emission_peak_if_radiative_eV": null, "emission_width_at_300_K_eV": null}}, "structure": {"cell": {"a": 5.65, "c": 4.779}, "sites": [["Ba", "2c", "1/3", "2/3", 0.25], ["Ni", "2a", 0, 0, 0], ["O", "6h", 0.8533, 0.7066, 0.25]], "relaxed_in": "r²SCAN", "starting_structure": "a calculated one from the Materials Project"}, "ground_state": {"method": "r²SCAN", "program": "our DFT code", "energy_above_hull_meV_per_atom": 0, "magnetic_order": "none"}, "notes_on_the_results": {"notes": ["Aligned by the mean electrostatic potential, HSE06's valence-band top lies 1.19 eV below r²SCAN's, and its conduction-band bottom 0.45 eV above r²SCAN's, whose gap is 1.61 eV with the supercell's settings. Unless it is said below, a deep level stays put while those edges move, so its depth changes by that edge's shift.", "The formation energies and levels are from single points in our DFT code with r²SCAN, at the same k-point, on the structures that VASP relaxed: the perfect cell's and the defect's at charges of +1, 0 and −1. The elements' energies are our DFT code's too, as the chemical potentials are. The structures, the spins, the orbitals that decide which states count and the relaxation that follows a capture are VASP's. So are r²SCAN's own gap and band edges above.", "At a charge of +1, it has 2 Ni at 2.01 Å and 2 Ba at 2.89 Å, where O had 2 Ni at 1.87 Å and 2 Ba at 2.83 Å. At a charge of 0, with one unpaired electron and 73% of the atoms' spin on one Ni, it has 2 Ni at 2.01 to 2.27 Å and 3 Ba at 2.81 to 2.85 Å, where O had 2 Ni at 1.87 Å and 2 Ba at 2.83 Å, and lies 0.3 Å off the site. At a charge of −1, with two unpaired electrons and 73% of the atoms' spin on two Ni, it has 2 Ni at 2.27 Å and 4 Ba at 2.80 Å, where O had 2 Ni at 1.87 Å and 3 Ba at 2.83 to 3.01 Å, and lies 0.4 Å off the site.", "At a charge of 0 the defect can capture a hole from the valence-band top, which frees 1.84 eV. The energy that the atoms then give to phonons is uncertain, since before they move the captured carrier may lie partly in a band, so it isn't given, and nor is what follows from it. Any error in HSE06's gap passes into these energies.", "At a charge of −1, but for the move of the conduction-band bottom to HSE06's, electrons are bound hardly more deeply than in the perfect crystal, if at all, and may lie on the host. So that charge isn't counted. Whether a charge more negative than 0 is stable isn't known, since that turns on an energy that this method can't give.", "These numbers aren't settled, and are only for information. With the Fermi level at the valence-band top, the formation energy came out at 3.09 eV at a charge of −1. Counted from the valence-band top, the runs put the level (0/−1) at 2.13 eV.", "F₂ and O₂ are taken as no richer than at 1000 K and 1 bar, and all else is at 0 K. With the Fermi level less than 0.88 eV above the valence-band top its energy is below zero, so it would form until it had pushed the Fermi level back.", "Each charge's spin was chosen at a k-point that splits degenerate levels, and in PBEsol unless another came close there, so a higher one may be the true one. Only the nearest neighbours are listed, so longer bonds may be left out. The host's Ni may turn high-spin beside a defect, which wasn't sought, so lower states may have been missed. In such a compound of Ni, HSE06's gap may be too wide as well as too narrow, and the levels' depths err with it. The edges' error also passes into the formation energies of charged states, and of those with a shallow or localised carrier.", "The remaining notes are on the crystal's structure and ground state.", "The crystal's relaxation began in space group P6_3mc with 10 atoms in the primitive cell, and ended within 0.03 Å of the higher symmetry of space group P6_3/mmc."]}, "run_times": {"this_property": ["Our DFT code, r²SCAN single point, 5 runs: from 7 s (10 atoms, 80 k-points) to 31 s (60 atoms, 1 k-point, spin-polarised) on 4 vCPUs, summing to 1.8 min.", "Our DFT code, HSE06 single point with band energies (10 atoms, 80 k-points, bands at 2 k-points): 26 s on 16 vCPUs (AMD EPYC).", "Our DFT code, r²SCAN single point with band energies (10 atoms, 150 k-points, bands at 4 k-points): 11 s on 4 vCPUs (AMD EPYC).", "Our DFT code, r²SCAN DFPT Γ-point phonons, permittivity and Born charges with their ground state (10 atoms, 150 k-points, further k-points of its own for the field's response): 18 s on 16 vCPUs (AMD EPYC).", "Our DFT code, r²SCAN DFPT Γ-point phonons with their ground state (10 atoms, 576 k-points): 32 s on 16 vCPUs (AMD EPYC).", "pydefect, finite-size charge corrections, 12 runs: 2 to 3 s each on 4 vCPUs, summing to 31 s.", "Its runs, timed or not, include those on the perfect crystal, and any on an element, but not those behind its hull of competing phases."]}}